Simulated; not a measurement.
{"material": "amorphous As₁₄Se₅₉Te₂₇", "family": "infrared chalcogenide glasses", "design": {"base": "Se", "second": "As", "second_percent": 14, "third": "Te", "third_percent": 27, "fourth": null, "fourth_percent": 0}, "nominal_atomic_percent": {"As": 14.0, "Se": 59.0, "Te": 27.0}, "method": "One cell of this glass, which learned potentials quenched from the melt and DFT then relaxed. One cell's values scatter about the glass's. The melts were cooled under a load, which was chosen to bring six trial glasses near their measured densities. So fast a quench leaves more disorder than a real glass has, and the composition may really crystallise or unmix. VASP then calculated the cells in r²SCAN+rVV10 at one k-point, without spin. A cell counts as relaxed if no force is over 0.15 eV/Å. A learned potential proposes how the ions follow a strain or a field, and directions in which it slides are pinned. That can leave one cell's modulus a fifth too high. The moduli are Voigt's averages, an upper bound. Neighbours are counted within 0.4 Å of the sum of their covalent radii but not across four-membered rings, and their means are over the atoms. The mean bond length averages each kind of bond's median. The formation energy is from the elements' crystals and molecules, whose runs had their own cutoff and k-meshes, with no correction. The electrons' responses are plain r²SCAN's. The spectrum is of independent electrons on a finer mesh, with the empty bands raised by HSE06's shift. Tauc's line is fitted where α is 100,000 to 400,000 per cm. The index is at 1550 nm, from that spectrum alone. The index leaves out the defects' absorption, below the Tauc gap or under 0.25 eV in r²SCAN. A nearly gapless cell's index can be a fifth from the others'.", "check_against_measurements": {"summary": "Against measurements on chalcogenide films and glasses, this method's mean error, and its root-mean-square error in a change, were: density 3% low and 4% (32 cases, and 1 with no value); Young's modulus 14% low and 20% (32 cases); index 7% high and 11% (18 cases); dielectric constant κ 4% high and 24% (8 cases, and 2 with no value); Tauc gap 22% low and 29% (27 cases). Over amorphous materials of all sorts, they were 1% high and 2% for 50 bond lengths, and 1% high and 13% for 53 coordination numbers. Between like materials the Tauc gap did no better than predicting no change. There were too few cases to judge dielectric constant κ. No formation energy or thermal conductivity was compared.", "properties": {"density": {"bar": "met", "least_change_taken_as_resolved": "10%"}, "Young's modulus": {"bar": "missed, with an error in a change of 20%, against a bar of 13% and 44% for predicting no change", "least_change_taken_as_resolved": "22%"}, "refractive index": {"bar": "missed, with an error in a change of 11%, against a bar of 3.5% and 22% for predicting no change", "least_change_taken_as_resolved": "13%"}, "mean bond length": {"bar": "missed, with an error in a change of 2.7% among films, against a bar of 2% and 22% for predicting no change", "least_change_taken_as_resolved": "4%"}, "mean coordination number": {"bar": "missed, with an error in a change of 13% (15% among films), against a bar of 10% and 69% for predicting no change", "least_change_taken_as_resolved": "17%"}}, "failed": {"Tauc gap, between like materials": "an error in a change of 29%, against a bar of 9% and 24% for predicting no change"}}, "atoms_in_the_cell": {"As": 14, "Se": 59, "Te": 27}, "density_g_per_cm3": 4.762, "youngs_modulus_gpa": 13.704, "mean_coordination": 2.2, "mean_bond_length_angstrom": 2.515, "formation_energy_ev_per_atom": 0.058, "bulk_modulus_gpa": 13.41, "shear_modulus_gpa": 5.153, "failures": [], "structure_from_the_learned_potential": {"cubic_cell_side_angstrom": 14.643, "positions_angstrom": {"As": [[3.8, 10.215, 12.491], [11.57, 5.252, 14.56], [10.024, 12.205, 2.038], [11.428, 4.715, 3.367], [2.442, 6.361, 0.006], [13.917, 9.023, 3.451], [1.601, 2.624, 9.413], [5.989, 13.428, 9.425], [2.599, 13.597, 11.29], [1.179, 8.702, 6.624], [3.386, 5.354, 4.385], [6.612, 2.781, 13.587], [13.336, 9.599, 10.468], [6.761, 10.008, 14.292]], "Se": [[14.381, 7.222, 7.837], [13.414, 6.494, 0.852], [14.36, 2.84, 2.026], [7.51, 14.108, 5.148], [7.009, 12.135, 11.24], [14.42, 11.131, 8.912], [9.371, 14.354, 6.655], [7.802, 11.323, 2.633], [6.648, 4.361, 1.791], [7.255, 3.016, 7.103], [13.367, 6.03, 6.078], [4.287, 11.802, 9.04], [4.845, 14.05, 3.387], [13.621, 10.571, 5.334], [12.086, 2.521, 12.358], [4.217, 11.858, 2.892], [4.39, 0.353, 10.265], [1.451, 9.585, 12.628], [10.234, 6.051, 1.715], [3.37, 4.115, 14.351], [1.625, 9.318, 3.068], [10.494, 2.292, 8.276], [7.1, 8.557, 12.395], [8.889, 3.592, 13.255], [9.453, 14.41, 1.215], [10.304, 7.919, 4.84], [8.081, 8.442, 5.39], [13.404, 2.056, 5.806], [4.682, 6.944, 3.082], [0.203, 3.937, 4.001], [4.983, 2.687, 7.223], [4.397, 9.566, 0.079], [6.195, 5.489, 11.218], [11.097, 9.348, 9.623], [0.024, 14.141, 8.487], [9.433, 3.889, 4.522], [2.218, 0.921, 12.713], [3.431, 6.777, 12.453], [10.016, 11.144, 14.547], [0.718, 4.15, 11.081], [1.394, 5.889, 3.162], [0.239, 6.265, 13.667], [0.336, 0.481, 14.041], [6.839, 0.485, 12.935], [2.047, 0.03, 4.94], [13.213, 0.834, 11.241], [1.681, 9.766, 8.709], [10.963, 9.274, 0.997], [3.242, 7.443, 6.87], [12.49, 6.578, 11.196], [1.805, 3.975, 7.459], [11.857, 2.791, 2.049], [3.984, 3.11, 3.65], [3.654, 12.533, 13.197], [12.715, 11.199, 12.159], [7.541, 8.359, 1.213], [9.846, 1.643, 12.248], [10.994, 13.555, 5.178], [5.577, 3.226, 11.432]], "Te": [[10.321, 11.632, 8.734], [10.629, 7.073, 12.791], [11.587, 4.65, 9.4], [1.672, 6.43, 10.552], [2.78, 2.441, 1.537], [1.103, 13.564, 1.49], [13.313, 13.893, 2.655], [9.453, 12.878, 11.037], [14.223, 14.362, 5.567], [6.923, 5.964, 3.814], [13.329, 10.273, 1.237], [5.945, 9.887, 8.503], [3.954, 4.613, 8.685], [8.202, 2.543, 2.743], [1.836, 11.839, 4.035], [6.984, 6.498, 14.04], [8.763, 5.332, 10.326], [10.85, 6.287, 7.027], [7.76, 11.223, 5.201], [0.41, 11.907, 12.996], [4.878, 9.241, 6.062], [7.981, 6.64, 8.048], [11.018, 10.857, 5.268], [6.991, 14.082, 0.598], [8.263, 2.234, 9.374], [13.694, 1.788, 8.8], [4.858, 14.196, 5.916]]}}, "structure_relaxed_by_dft": {"cubic_cell_side_angstrom": 14.723, "positions_angstrom": {"As": [[3.579, 10.178, 12.9], [11.762, 5.688, 14.338], [9.601, 12.338, 2.126], [11.528, 4.857, 3.001], [2.346, 6.307, 0.61], [14.099, 9.497, 3.035], [1.52, 2.571, 9.55], [6.442, 12.871, 9.562], [3.262, 13.565, 11.695], [1.383, 9.07, 6.664], [2.493, 5.645, 4.332], [6.757, 2.942, 13.687], [13.053, 9.313, 9.901], [6.808, 9.944, 14.322]], "Se": [[0.04, 7.434, 7.852], [13.406, 7.124, 0.612], [13.817, 2.444, 1.92], [7.644, 13.141, 5.49], [7.705, 12.307, 11.561], [13.84, 11.341, 8.557], [9.423, 14.394, 6.623], [7.545, 11.178, 2.661], [6.555, 4.859, 2.115], [7.332, 2.796, 7.218], [13.942, 5.912, 6.252], [4.958, 10.999, 9.546], [4.587, 14.588, 4.013], [13.867, 10.694, 5.123], [12.335, 2.51, 12.769], [4.099, 12.589, 2.864], [4.836, 14.579, 10.134], [1.484, 10.66, 13.991], [10.247, 6.136, 1.41], [3.175, 4.08, 14.711], [1.725, 9.688, 2.799], [10.533, 2.19, 8.22], [7.138, 8.474, 12.424], [9.006, 3.811, 13.265], [8.907, 14.654, 1.939], [11.391, 7.882, 4.621], [9.02, 7.71, 4.33], [12.722, 1.876, 5.396], [4.102, 7.258, 3.387], [14.306, 3.025, 4.251], [5.045, 2.558, 7.241], [4.507, 9.413, 0.254], [6.086, 5.465, 11.195], [10.687, 9.361, 9.386], [13.914, 14.249, 8.439], [9.702, 4.312, 4.522], [2.982, 0.904, 12.963], [3.508, 6.707, 12.657], [9.859, 11.617, 14.568], [0.792, 4.17, 11.261], [0.884, 5.818, 2.601], [0.516, 6.871, 13.858], [0.834, 0.536, 13.789], [7.011, 0.595, 13.272], [1.606, 0.182, 5.195], [13.385, 1.072, 11.306], [1.347, 10.54, 8.601], [11.072, 9.856, 0.823], [3.193, 7.666, 7.399], [12.561, 6.725, 11.033], [1.906, 3.934, 7.647], [11.443, 2.71, 1.839], [3.61, 3.504, 3.95], [4.635, 12.396, 13.247], [12.805, 10.288, 12.104], [7.723, 8.329, 1.115], [10.116, 1.658, 12.937], [10.876, 13.531, 5.036], [5.663, 3.173, 11.512]], "Te": [[10.375, 11.744, 8.509], [10.621, 7.33, 12.608], [11.71, 4.703, 9.52], [2.091, 6.285, 10.627], [2.51, 2.53, 1.881], [1.137, 13.751, 1.294], [13.261, 14.246, 1.896], [9.914, 13.287, 10.757], [14.046, 14.237, 5.831], [6.18, 6.236, 4.366], [13.296, 11.264, 1.092], [6.561, 9.076, 8.774], [4.12, 4.597, 8.763], [8.034, 3.019, 3.068], [1.775, 12.1, 3.981], [6.955, 6.476, 14.123], [8.671, 5.329, 10.222], [11.444, 6.251, 6.946], [8.178, 10.085, 4.951], [0.147, 11.776, 12.134], [5.27, 8.721, 6.342], [8.231, 6.274, 7.742], [11.21, 10.736, 5.171], [6.578, 14.653, 0.982], [8.379, 2.183, 9.499], [13.651, 2.148, 8.891], [5.337, 13.707, 6.29]]}}, "run_times": ["melt and quench on a learned NEP in LAMMPS, and an anneal on PET-MAD-S 1.6, 6 runs (100 atoms): 1,112 to 1,194 s each on 4 vCPUs (AMD EPYC).", "r²SCAN+rVV10 relaxation in VASP, 6 runs (100 atoms): 1,195 to 4,434 s each on 16 vCPUs (AMD EPYC, Intel Xeon).", "r²SCAN response to a field in VASP (100 atoms): 2,157 s on 16 vCPUs (AMD EPYC).", "r²SCAN+rVV10 force constants in VASP (100 atoms): 803 s on 16 vCPUs (AMD EPYC).", "r²SCAN+rVV10 elastic constants in VASP, 6 runs (100 atoms): 903 to 2,094 s each on 16 vCPUs (AMD EPYC, Intel Xeon).", "HSE06 levels in VASP, 4 runs (100 atoms): 171 to 267 s each on 16 vCPUs (AMD EPYC).", "r²SCAN optical spectrum in VASP, 4 runs (100 atoms): 479 to 1,128 s each on 16 vCPUs (AMD EPYC).", "r²SCAN response to a field in VASP, with no result, 3 runs: 74 to 5,806 s each on 16 vCPUs (AMD EPYC, Intel Xeon)."]}